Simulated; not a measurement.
{"formula": "Cu2CdSiTeS3", "space_group": "Cm", "property": "band gap under pressure", "method": {"name": "r²SCAN, from cells of slightly less and more volume with the shape and atoms relaxed, at 0 K", "program": "dft", "known_error": "In our tests of r²SCAN on nine mostly stiff crystals without moments, the gap's dE/d ln V was on average 1.0 eV from the measured one and its dE/dP 7 meV per GPa, though a soft crystal's error per GPa can be many times that."}, "notes": ["The slopes leave out spin–orbit coupling, which can change them.", "The remaining notes are on the crystal's structure and ground state.", "r²SCAN puts Cu's and Ag's filled d levels too high, so such a compound's gap is typically 0.6 to 1.1 eV too narrow, and can close."], "structure": {"cell": {"a": 7.997, "b": 7.938, "c": 6.551, "beta": 125.76}, "sites": [["Cu", "4b", 0, 0.2243, 0], ["Cd", "2a", 0.4897, 0, 0.4568], ["Si", "2a", 0.9613, 0, 0.4619], ["Te", "2a", 0.3454, 0, 0.7517], ["S", "2a", 0.8821, 0, 0.7249], ["S", "4b", 0.3495, 0.2834, 0.2149]], "relaxed_in": "r²SCAN", "starting_structure": "a calculated one from the Open Quantum Materials Database"}, "values": {"gap_slope_with_pressure_meV_per_GPa": 45.4, "gap_slope_with_log_volume_eV": -3.24, "least_direct_gap_slope_with_log_volume_eV": -3.22, "hydrostatic_bulk_modulus_GPa": 71.4}, "ground_state": {"method": "r²SCAN", "program": "dft", "energy_above_hull_meV_per_atom": 58, "band_gap_eV": 1.02, "band_gap_with_spin_orbit_eV": 1.02, "magnetic_order": "none"}, "notes_on_the_results": {"notes": ["With 2% less and more volume (steps of 0.02 in ln V), and the shape and atoms relaxed, the pressure changes by +1.50 and −1.36 GPa, which is a bulk modulus of 71.4 GPa. Each 1% of volume changes a by 0.30%, b by 0.31% and c by 0.37%, and the angles too.", "The r²SCAN gap changes by +63 meV when squeezed and by −66 meV when stretched, so dE/d ln V is −3.24 eV and dE/dP is 45.4 meV per GPa.", "The least direct gap changes by +63 meV when squeezed and by −66 meV when stretched, so its dE/d ln V is −3.22 eV and its dE/dP is 45.1 meV per GPa."]}, "run_times": {"this_property": ["r²SCAN relaxation in a fixed cell, 7 runs (8 atoms, 245 k-points): from 13 s (1 step) to 35 s (5 steps) on 16 vCPUs (AMD EPYC), summing to 2.5 min.", "r²SCAN single point with band energies, 3 runs (8 atoms, bands at 75 k-points): from 18 s (60 k-points) to 23 s (128 k-points) on 4 vCPUs (AMD EPYC), summing to 59 s.", "Together these used 44 vCPU-minutes."]}}